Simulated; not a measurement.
{"formula": "Sr2ZnS3", "space_group": "Pnma", "property": "Bader charges", "method": {"name": "r²SCAN, with Bader's analysis of the density", "program": "our DFT code", "known_error": "In our tests on over 100 crystals, our DFT code's and VASP's mean charges of an element differed by 0.01 e in the median, and by about 0.3 e at most, in perchlorates, where our DFT code's match a calculation with all the electrons."}, "notes": ["Sites are numbered by element in the order of the structure's list, and are given only where an element's atoms differ by 0.05 e or more.", "A Bader charge is not an oxidation state: in a salt it's usually smaller, and in an alloy it also counts how the atoms share the space.", "Our own script averages the atoms' charges, and gives any maximum of the density on a bond between two like atoms of a non-metal or metalloid to those atoms.", "The remaining notes are on the crystal's structure and ground state.", "The gap in r²SCAN is typically 20 to 30% too narrow, by our tests."], "structure": {"cell": {"a": 8.481, "b": 4.072, "c": 16.438}, "sites": [["Sr", "4c", 0.0804, 0.25, 0.2149], ["Sr", "4c", 0.2424, 0.25, 0.9579], ["Zn", "4c", 0.128, 0.25, 0.6338], ["S", "4c", 0.0061, 0.25, 0.4006], ["S", "4c", 0.1812, 0.25, 0.7737], ["S", "4c", 0.3737, 0.25, 0.5719]], "relaxed_in": "r²SCAN", "starting_structure": "a calculated one from the Materials Project"}, "values": {"mean_charges_e": {"Sr": 1.55, "Zn": 0.88, "S": -1.32}, "charges_of_unlike_sites_e": {"S1": -1.26, "S2": -1.37, "S3": -1.35}, "mean_basin_volumes_Å3": {"Sr": 18.8, "Zn": 12.8, "S": 30.5}}, "ground_state": {"method": "r²SCAN", "program": "our DFT code", "energy_above_hull_meV_per_atom": 36, "magnetic_order": "none"}, "run_times": {"this_property": ["Our DFT code, r²SCAN single point with Bader charges (24 atoms, 80 k-points): 12 s on 16 vCPUs (AMD EPYC)."]}}